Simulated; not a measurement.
{"material": "amorphous Al₀.₅Dy₀.₅O₁.₀₉N₀.₂₇ on 4H-SiC", "family": "amorphous insulators on GaN and silicon carbide", "design": {"channel": "4H-SiC", "host": "Al", "guest": "Dy", "share": 0.5, "nitrogen": 0.2}, "what": "one cell of amorphous Al₀.₅Dy₀.₅O₁.₀₉N₀.₂₇", "formula": "Al23Dy23N12O51", "method": "Quenched from the melt with the learned potential PET-MAD, which also gave the vibrations, and relaxed with its cell in r²SCAN (our DFT code). The gap with vibrations is from one snapshot, so its difference from the gap at rest is noisy. A gap is at Γ. It passes over one filled level for every 20 anions, and up to as many empty ones that are spread over fewer than ten atoms. The optical permittivity is from r²SCAN in VASP.", "check_against_measurements": {"summary": "Barriers for holes were compared with 18 photoemission values from three groups, mostly of simple oxides on GaN. A change of insulator within one group's values was 0.63 eV off, against 1.03 eV for predicting no change, but among the metal oxides alone it was hardly better than predicting no change. Barriers for electrons failed the same check (1.6 eV off, no better than no change), and oxynitrides, the interface's own dipole and the other properties are unchecked.", "properties": {"barrier for holes": {"bar": "missed, with an error in a change of 0.63 eV, where 0.5 was allowed and predicting no change gives 1.03", "least_change_taken_as_resolved": "0.65 eV"}}, "failed": {"barrier for electrons": "an error in a change of 1.63 eV, against a bar of 0.50 and 1.60 for predicting no change"}}, "known_limit": "Against 12 measured cases on GaN and SiC, ten of this method's conduction edges were within about 0.8 eV, as often high as low. MgO's was about 3 eV too low, and that of an oxide of Al and Ti 1.5 eV too high. So a change in the barrier for electrons between insulators was no better than predicting none. Where our DFT code holds a lanthanide's 4f shell in the core, it uses pslibrary's PAW files with an added f projector. That projector was set by agreement with VASP, so a repeat in VASP isn't wholly independent.", "caveats": ["The learned potential treated Dy as Y. DFT has Dy with its 4f shell in the core, so the edges leave out any 4f levels.", "By our own rule, a cell is partly crystallised if its cations' strongest Bragg peak is over half a perfect crystal's. Glassy ones have 0.15 to 0.4 of it, and some lie between.", "The hybrid's gaps of these glasses can miss those of real films by about 2 eV either way. Silica's is 9.9 eV against a measured 8.9 (Afanas'ev and Stesmans, 2000), and MgO's barriers on GaN are 2.3 eV for holes and 0.1 for electrons, against a measured 1.2 and 2.8 (Supardan and colleagues, 2019)."], "quench_ps": 13.8, "partly_crystallised": false, "density_g_cm3": 5.688, "optical_permittivity_zz": 3.557, "gap_ev": {"r2scan": 2.757, "hse06": 3.541, "dielectric_dependent_pbe0": 4.503, "dielectric_dependent_pbe0_with_vibrations": 4.472}, "cations": {"Al": {"anions_around": 4.13, "median_bond_angstrom": 1.799}, "Dy": {"anions_around": 6.0, "median_bond_angstrom": 2.31}}, "largest_force_left_ev_angstrom": 0.03, "structure_from_learned_potential": {"lattice_angstrom": [[11.615, 0.0, 0.0], [0.0, 11.615, 0.0], [0.0, 0.0, 11.615]], "sites_fractional": [["O", 0.0583, 0.8822, 0.1319], ["O", 0.3878, 0.1182, 0.0487], ["O", 0.3967, 0.3266, 0.4634], ["Dy", 0.5344, 0.9994, 0.7631], ["N", 0.9088, 0.1282, 0.4969], ["O", 0.4666, 0.7067, 0.2168], ["Dy", 0.6295, 0.1989, 0.3023], ["Dy", 0.5327, 0.6817, 0.8648], ["Al", 0.9762, 0.9021, 0.7708], ["O", 0.8535, 0.4968, 0.3684], ["Al", 0.5262, 0.3826, 0.8469], ["O", 0.3764, 0.9186, 0.2247], ["N", 0.0496, 0.779, 0.8408], ["Dy", 0.1425, 0.7538, 0.007], ["Dy", 0.9406, 0.5086, 0.1817], ["O", 0.1584, 0.7936, 0.5665], ["Al", 0.7742, 0.9683, 0.2097], ["Dy", 0.044, 0.3866, 0.7361], ["N", 0.8106, 0.8807, 0.8055], ["O", 0.7307, 0.5376, 0.1917], ["Al", 0.2189, 0.0332, 0.835], ["Al", 0.4243, 0.4705, 0.4082], ["Al", 0.3937, 0.6486, 0.094], ["Dy", 0.0779, 0.1006, 0.5822], ["O", 0.6839, 0.0946, 0.6982], ["N", 0.2042, 0.1914, 0.8725], ["Al", 0.0322, 0.8379, 0.4984], ["O", 0.2656, 0.2885, 0.1173], ["O", 0.6835, 0.528, 0.5214], ["N", 0.0738, 0.5538, 0.3113], ["Al", 0.0489, 0.1548, 0.8713], ["O", 0.0706, 0.2923, 0.5709], ["O", 0.6804, 0.7545, 0.9809], ["O", 0.8213, 0.9235, 0.0622], ["Dy", 0.5933, 0.1475, 0.0295], ["O", 0.574, 0.304, 0.7283], ["Al", 0.7105, 0.7935, 0.7128], ["N", 0.0699, 0.0333, 0.7707], ["O", 0.3736, 0.137, 0.3101], ["Al", 0.9692, 0.5921, 0.4187], ["N", 0.9649, 0.5477, 0.7929], ["O", 0.9625, 0.9101, 0.6123], ["O", 0.56, 0.4629, 0.3402], ["Dy", 0.5857, 0.3712, 0.5612], ["Al", 0.9211, 0.0391, 0.3729], ["Al", 0.3603, 0.5388, 0.6828], ["Al", 0.3032, 0.2138, 0.4185], ["O", 0.2158, 0.9552, 0.9789], ["O", 0.5093, 0.269, 0.1753], ["O", 0.2225, 0.4759, 0.6667], ["Dy", 0.6077, 0.4186, 0.1084], ["N", 0.5438, 0.8128, 0.7094], ["Al", 0.7013, 0.5324, 0.3598], ["Dy", 0.1121, 0.6522, 0.7004], ["O", 0.6774, 0.6889, 0.36], ["O", 0.7576, 0.1517, 0.9554], ["Dy", 0.4037, 0.9288, 0.0408], ["Dy", 0.7549, 0.2488, 0.7957], ["O", 0.5173, 0.5745, 0.0455], ["O", 0.0112, 0.0966, 0.0049], ["O", 0.4361, 0.3082, 0.9381], ["O", 0.9487, 0.2624, 0.8441], ["Dy", 0.8804, 0.6826, 0.8931], ["Al", 0.3881, 0.7936, 0.3122], ["O", 0.6972, 0.2723, 0.4547], ["O", 0.9356, 0.7426, 0.4246], ["O", 0.6557, 0.3757, 0.9304], ["O", 0.4467, 0.5312, 0.5521], ["O", 0.2445, 0.0904, 0.4877], ["Dy", 0.88, 0.2013, 0.0872], ["O", 0.3023, 0.5345, 0.3587], ["Al", 0.377, 0.2005, 0.1766], ["Dy", 0.162, 0.4412, 0.4745], ["O", 0.3146, 0.6794, 0.7171], ["O", 0.2488, 0.6229, 0.1272], ["Dy", 0.7908, 0.9948, 0.5867], ["O", 0.8274, 0.363, 0.6559], ["O", 0.1518, 0.1019, 0.1949], ["O", 0.4324, 0.8058, 0.4571], ["Dy", 0.2264, 0.9823, 0.3239], ["Dy", 0.5748, 0.6982, 0.5298], ["O", 0.8863, 0.0743, 0.231], ["N", 0.9588, 0.6731, 0.0723], ["Al", 0.3093, 0.2381, 0.9719], ["N", 0.0093, 0.5354, 0.5569], ["Dy", 0.3358, 0.8356, 0.6268], ["O", 0.788, 0.9544, 0.3858], ["O", 0.3386, 0.9797, 0.7576], ["O", 0.7331, 0.2841, 0.1762], ["O", 0.8084, 0.8123, 0.2363], ["O", 0.714, 0.6488, 0.7686], ["Al", 0.2074, 0.6248, 0.2765], ["Al", 0.7234, 0.904, 0.943], ["Dy", 0.6523, 0.7009, 0.16], ["Al", 0.7877, 0.7952, 0.4041], ["O", 0.2374, 0.7699, 0.3187], ["Al", 0.9201, 0.8144, 0.1262], ["O", 0.4662, 0.5115, 0.7908], ["Dy", 0.8314, 0.5509, 0.6504], ["O", 0.0488, 0.9561, 0.4008], ["O", 0.0125, 0.3261, 0.1596], ["O", 0.1856, 0.2869, 0.3491], ["Dy", 0.8841, 0.3146, 0.4877], ["Al", 0.1084, 0.014, 0.0769], ["O", 0.3775, 0.75, 0.9803], ["N", 0.7388, 0.7989, 0.5582], ["Al", 0.1416, 0.261, 0.2048], ["N", 0.5742, 0.9734, 0.945], ["O", 0.645, 0.0442, 0.1927]]}, "structure_after_r2scan": {"lattice_angstrom": [[11.412, -0.113, -0.045], [-0.113, 11.746, 0.365], [-0.045, 0.365, 11.647]], "sites_fractional": [["O", 0.0548, 0.8767, 0.1291], ["O", 0.396, 0.1082, 0.0638], ["O", 0.3802, 0.3354, 0.4753], ["Dy", 0.531, 0.9784, 0.7637], ["N", 0.8993, 0.1365, 0.4752], ["O", 0.4549, 0.7369, 0.2044], ["Dy", 0.7018, 0.1957, 0.2875], ["Dy", 0.5466, 0.6463, 0.8776], ["Al", 0.9716, 0.9, 0.7666], ["O", 0.8454, 0.4988, 0.3749], ["Al", 0.5407, 0.3877, 0.8472], ["O", 0.3762, 0.9339, 0.2396], ["N", 0.0429, 0.7721, 0.834], ["Dy", 0.141, 0.7562, 0.0037], ["Dy", 0.9323, 0.4996, 0.1886], ["O", 0.1517, 0.7946, 0.5675], ["Al", 0.7806, 0.9667, 0.1977], ["Dy", 0.0418, 0.381, 0.733], ["N", 0.8028, 0.8838, 0.7978], ["O", 0.7209, 0.545, 0.202], ["Al", 0.2238, 0.0253, 0.8347], ["Al", 0.4142, 0.4793, 0.4169], ["Al", 0.3819, 0.6525, 0.0996], ["Dy", 0.0718, 0.1008, 0.5772], ["O", 0.669, 0.0893, 0.6789], ["N", 0.2178, 0.1784, 0.876], ["Al", 0.0268, 0.8434, 0.4971], ["O", 0.2918, 0.2862, 0.1137], ["O", 0.6789, 0.5203, 0.5285], ["N", 0.0636, 0.5513, 0.3202], ["Al", 0.0586, 0.1457, 0.8714], ["O", 0.0684, 0.2885, 0.5684], ["O", 0.6865, 0.7403, 0.9812], ["O", 0.8209, 0.9203, 0.0546], ["Dy", 0.5902, 0.1307, 0.0262], ["O", 0.6098, 0.3263, 0.7338], ["Al", 0.7063, 0.7906, 0.7087], ["N", 0.0691, 0.0315, 0.7711], ["O", 0.3695, 0.1483, 0.3192], ["Al", 0.9611, 0.5935, 0.425], ["N", 0.9628, 0.5342, 0.802], ["O", 0.9595, 0.9185, 0.6072], ["O", 0.5486, 0.4719, 0.3511], ["Dy", 0.576, 0.3612, 0.5525], ["Al", 0.9239, 0.0475, 0.3594], ["Al", 0.3505, 0.5322, 0.6846], ["Al", 0.2977, 0.2222, 0.4209], ["O", 0.219, 0.9501, 0.9844], ["O", 0.5468, 0.2535, 0.1796], ["O", 0.2127, 0.4684, 0.6654], ["Dy", 0.618, 0.4226, 0.1072], ["N", 0.5387, 0.7991, 0.7126], ["Al", 0.6932, 0.5346, 0.3659], ["Dy", 0.1046, 0.6461, 0.699], ["O", 0.6706, 0.6898, 0.3649], ["O", 0.7374, 0.2189, 0.9567], ["Dy", 0.4067, 0.9142, 0.0568], ["Dy", 0.7639, 0.2199, 0.775], ["O", 0.5059, 0.5763, 0.0715], ["O", 0.0098, 0.0906, 0.0057], ["O", 0.4683, 0.2825, 0.9353], ["O", 0.9539, 0.251, 0.8526], ["Dy", 0.8797, 0.6695, 0.8951], ["Al", 0.3791, 0.7997, 0.3164], ["O", 0.6949, 0.2818, 0.4458], ["O", 0.9317, 0.7432, 0.4308], ["O", 0.639, 0.4684, 0.9273], ["O", 0.44, 0.5305, 0.5584], ["O", 0.2415, 0.0963, 0.4944], ["Dy", 0.9008, 0.2288, 0.0585], ["O", 0.2955, 0.5462, 0.3628], ["Al", 0.4031, 0.1979, 0.1834], ["Dy", 0.1574, 0.4404, 0.4742], ["O", 0.3015, 0.6677, 0.7152], ["O", 0.2356, 0.6259, 0.1334], ["Dy", 0.7819, 0.9937, 0.5702], ["O", 0.846, 0.3474, 0.6593], ["O", 0.1529, 0.1039, 0.1918], ["O", 0.4265, 0.7982, 0.4609], ["Dy", 0.2318, 0.9971, 0.3325], ["Dy", 0.5705, 0.6919, 0.535], ["O", 0.8777, 0.0918, 0.2179], ["N", 0.954, 0.6677, 0.0747], ["Al", 0.3272, 0.2256, 0.9737], ["N", 0.9992, 0.5291, 0.5641], ["Dy", 0.3345, 0.8267, 0.6304], ["O", 0.7935, 0.9547, 0.3736], ["O", 0.3368, 0.9689, 0.7549], ["O", 0.7851, 0.325, 0.1774], ["O", 0.8068, 0.8118, 0.2351], ["O", 0.7172, 0.647, 0.765], ["Al", 0.1944, 0.6316, 0.2799], ["Al", 0.7226, 0.8882, 0.9395], ["Dy", 0.6435, 0.7033, 0.1649], ["Al", 0.7836, 0.7965, 0.4019], ["O", 0.2272, 0.7731, 0.3168], ["Al", 0.9168, 0.8055, 0.1241], ["O", 0.448, 0.4973, 0.796], ["Dy", 0.8226, 0.5314, 0.6649], ["O", 0.0475, 0.9635, 0.3971], ["O", 0.035, 0.3367, 0.1397], ["O", 0.1825, 0.2926, 0.3424], ["Dy", 0.885, 0.325, 0.4849], ["Al", 0.1115, 0.0107, 0.0807], ["O", 0.3655, 0.7494, 0.9797], ["N", 0.7312, 0.8058, 0.553], ["Al", 0.1579, 0.2646, 0.1957], ["N", 0.5776, 0.9623, 0.9464], ["O", 0.6505, 0.0408, 0.1866]]}, "run_times": ["r²SCAN and HSE06 on the channel's crystal in our DFT code (8 atoms): 8 s on 16 vCPUs (Intel Xeon).", "melt, quench and vibrations of the glass with PET-MAD, 6 runs (109 atoms): 1,668 to 1,944 s each on 4 vCPUs (AMD EPYC).", "r²SCAN relaxation of the glass in our DFT code, 6 runs (109 atoms): 128 to 731 s each on 16 vCPUs (AMD EPYC, Intel Xeon).", "levels of the glass in our DFT code, once with HSE06 and twice with dielectric-dependent PBE0, 6 runs (109 atoms): 187 to 543 s each on 16 vCPUs (AMD EPYC, Intel Xeon).", "melt and quench of the insulator on the channel with PET-MAD, 10 runs (283 atoms): 1,103 to 1,355 s each on 16 vCPUs (AMD EPYC).", "r²SCAN relaxation of the stack in our DFT code, 10 runs (379 atoms): 196 to 485 s each on 16 vCPUs (AMD EPYC, Intel Xeon)."]}